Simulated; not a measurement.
{"formula": "SrCuZn2", "space_group": "R-3m", "property": "orbital make-up of the electronic states", "method": {"name": "r²SCAN, with Löwdin's projections of the states", "program": "our DFT code", "known_error": "In our tests on 61 crystals, our DFT code and VASP agreed within 0.05 eV on a centre and 1 point on a share nine times in ten, but another choice of orbitals often changes a share by 10 to 60% of itself, and typically moves a centre by 0.1 eV, or by 0.3 for an early metal's d and 0.7 for a metal's p."}, "notes": ["Our DFT code projects the states on free atoms' orbitals, made orthogonal by Löwdin's method, and our own script averages over energy, so counts and shares are approximate.", "A shell's centre is the mean energy of the middle 80% of its filled states, over all its element's atoms, and its marks are the means around their 10% and 90% points. Its count includes its share of the bonds, so a formally empty shell has one too.", "In our tests against measurement (in arXiv:1505.05245 and arXiv:2007.11150), r²SCAN put the d states of Zn and Cd 1.6 to 3.2 eV too high.", "Energies are from the Fermi level, and states are counted down to −12 eV, or −17 for Zn 3d. A shell may have gaps between its marks, so its centre is a mean and needn't be a level. Weight in a distant band can pull a mark far out, and the centre too.", "Densities of states are of both spins, and are converged to about 5%, except beside narrow peaks and in dips. Those at the Fermi level are averaged over about 0.1 eV, so beside a steep edge they take in its tail.", "The empty d shell of Sr is projected on for the shares, and not for the counts.", "The d shell of Sr is wide enough to take in part of the neighbours' states, so its weight at the Fermi level can be too high."], "caution": "Some of these results are doubtful; see the notes after them.", "structure": {"cell": {"a": 4.267, "c": 16.455}, "sites": [["Sr", "3a", 0, 0, 0], ["Cu", "3b", 0, 0, 0.5], ["Zn", "6c", 0, 0, 0.1919]], "relaxed_in": "r²SCAN", "starting_structure": "a calculated one from the Alexandria database"}, "values": {"filled_shells": {"Cu 3d": {"electrons_per_atom": 9.8, "centre_eV": -3.07, "lower_mark_eV": -3.8, "upper_mark_eV": -2.6}, "Zn 3d": {"electrons_per_atom": 10.0, "centre_eV": -7.48, "lower_mark_eV": -7.9, "upper_mark_eV": -7.1}}, "states_at_the_fermi_level_per_eV_per_atom": 0.49, "mean_states_per_eV_per_atom_in_ranges_from_the_fermi_level": {"−1.5 to 0 eV": 0.39, "−0.3 to 0 eV": 0.53, "0 to 0.3 eV": 0.46, "0 to 1.5 eV": 0.53}, "shares_at_the_fermi_level_percent": {"Sr 4d": 38, "Cu 3d": 4, "Zn 3d": 1, "the rest": 57}, "states_at_the_fermi_level_per_eV_per_atom_of_its_element": {"Sr 4d": 0.75, "Cu 3d": 0.082, "Zn 3d": 0.009}}, "ground_state": {"method": "r²SCAN", "program": "our DFT code", "energy_above_hull_meV_per_atom": 13, "magnetic_order": "none"}, "notes_on_the_results": {"notes": ["Within 1.5 eV of the Fermi level the density of states, per eV and atom and averaged over about 0.1 eV, is highest (0.79) at +0.65 eV. Within 1.5 eV of the Fermi level it is lowest (0.29) at −1.25 eV.", "The rest of the states lies in shells that aren't named, such as most elements' outer s, or in no orbital, as between the atoms. At the Fermi level it is so large that the named shells are a poor description. Most metals' empty p shells aren't projected on, so their neighbours' counts and shares take in part of that weight.", "The remaining notes are on the crystal's structure and ground state.", "Another structure of this formula, one from Alexandria in space group Cmcm, lies 10 meV per atom below the crystal."]}, "run_times": {"this_property": ["Our DFT code, r²SCAN single point with density of states, 2 runs (4 atoms, 10×10×10 k-mesh, 18×18×18 k-mesh for the density of states): 10 to 11 s each on 16 vCPUs (AMD EPYC).", "Of these, the runs added for the analysis of the shells (methods run: r²SCAN) used 2.9 vCPU-minutes.", "Of these, the runs added for the analysis of the Fermi level (methods run: r²SCAN) used 2.7 vCPU-minutes.", "A calculation may also rest on runs that weren't added for it."]}}